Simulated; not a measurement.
{"series": "Loss of Cl from GaClₙF₃₋ₙ as a radical, in the gas", "what_changes": "the number of Cl ligands, n", "about": "These values are gathered from the members' own records, and the series may have further members that aren't given here. A pair of members is compared in the methods that have both. The methods disagree on it if two put it in opposite orders, each by more than any stated margin, and it's otherwise too close to tell if one is within that margin. Signs are counted likewise. A percentage is null where the mean size is within the margin. Agreement between methods doesn't show that they're right.", "quantities": [{"quantity": "the reaction's enthalpy at 298 K, in kJ/mol", "methods_and_checks": ["Single points, in Gaussian bases, on PBE0-D3(BJ) structures, with shared vibrational and spin–orbit terms. CCSD(T) is in a triple-zeta basis, with MP2's correction to quadruple zeta. A member may never have been made. The check that follows covers only the members that are marked as within it. On 36 measured main-group bond enthalpies (nearly all to H, halogens or alkyls, and none of them to Ga or In), ωB97M-V is off by a mean of 10 kJ/mol (3.1%), and passes the marks that were set beforehand."], "members": [{"member": "GaF2Cl", "ωB97M-V": 399.3, "PBE0-D3(BJ)": 395.3, "r²SCAN-D4": 396.2, "ωB97M(2)": 399.8, "CCSD(T)": 403.7}, {"member": "GaFCl2", "ωB97M-V": 399.9, "PBE0-D3(BJ)": 395.4, "r²SCAN-D4": 396.7, "ωB97M(2)": 402.0, "CCSD(T)": 403.7}], "agreement": {"margin": 4.0, "all methods": {"on_each_member's_sign": {"agree": 2, "disagree": 0}, "on_each_pair's_order": {"agree": 0, "disagree": 0, "too_close_to_tell": 1}}, "PBE0-D3(BJ) against ωB97M-V": {"on_each_member's_sign": {"agree": 2, "disagree": 0}, "on_each_pair's_order": {"agree": 0, "disagree": 0, "too_close_to_tell": 1}, "mean_difference": -4.25, "mean_absolute_difference_as_percent_of_the_mean_size": 1.1, "mean_absolute_difference_in_changes_between_members_as_percent_of_their_mean_size": null}, "r²SCAN-D4 against ωB97M-V": {"on_each_member's_sign": {"agree": 2, "disagree": 0}, "on_each_pair's_order": {"agree": 0, "disagree": 0, "too_close_to_tell": 1}, "mean_difference": -3.15, "mean_absolute_difference_as_percent_of_the_mean_size": 0.8, "mean_absolute_difference_in_changes_between_members_as_percent_of_their_mean_size": null}, "ωB97M(2) against ωB97M-V": {"on_each_member's_sign": {"agree": 2, "disagree": 0}, "on_each_pair's_order": {"agree": 0, "disagree": 0, "too_close_to_tell": 1}, "mean_difference": 1.3, "mean_absolute_difference_as_percent_of_the_mean_size": 0.3, "mean_absolute_difference_in_changes_between_members_as_percent_of_their_mean_size": null}, "CCSD(T) against ωB97M-V": {"on_each_member's_sign": {"agree": 2, "disagree": 0}, "on_each_pair's_order": {"agree": 0, "disagree": 0, "too_close_to_tell": 1}, "mean_difference": 4.1, "mean_absolute_difference_as_percent_of_the_mean_size": 1.0, "mean_absolute_difference_in_changes_between_members_as_percent_of_their_mean_size": null}}}, {"quantity": "the length of the bond that breaks, in Å", "methods_and_checks": ["Relaxed in PBE0-D3(BJ), in the DFT code. On 33 measured gas-phase bond lengths, PBE0-D3(BJ) is off by a mean of 0.009 Å (0.5%), and passes the marks that were set beforehand."], "members": [{"member": "GaF2Cl", "PBE0-D3(BJ)": 2.085}, {"member": "GaFCl2", "PBE0-D3(BJ)": 2.094}]}]}